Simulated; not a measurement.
{"formula": "Ag5Au6Al", "space_group": "Cmmm", "property": "relaxed structure and formation energy", "method": {"name": "r²SCAN", "program": "dft", "known_error": "On alloys and other crystals with few anions or none in our tests, it missed measured formation enthalpies by 0.05 eV per atom and volumes by 1.5% on average. Its competing phases and elements may have used any of our builds. Put on one zero, their energies agreed within 0.13 meV per atom in nine of ten, but about one magnetic run in fifty ended in another state."}, "notes": ["A learned potential took the relaxation's first steps, and DFT finished it. No distortion of lower symmetry was looked for, except any that an order of spins or orbitals brings, so the crystal may be unstable against one.", "The values with spin–orbit coupling rest on a further run, with no atom moved. All the others leave it out.", "The hull is built from a list of measured and predicted phases of these elements, in the same method. Most of those were relaxed by a learned potential and then loosely by DFT, which in a few left the potential's cell as it was.", "In our tests the cohesive energies of 22 transition metals missed by 0.4 eV per atom on average, and a compound carries its elements' errors in proportion.", "The states at the Fermi level are averaged over about 0.1 eV.", "A label such as Ag1 counts that element's sites, in the structure's order.", "The formation energy is relative to fcc Ag, fcc Au and fcc Al.", "Our list of phases has no other structure of this formula, so none was compared."], "structure": {"cell": {"a": 4.119, "b": 12.426, "c": 8.039}, "sites": [["Ag", "2a", 0, 0, 0], ["Ag", "4i", 0, 0.3333, 0], ["Ag", "4j", 0, 0.3317, 0.5], ["Au", "4l", 0, 0.5, 0.2646], ["Au", "8n", 0, 0.1632, 0.2541], ["Al", "2d", 0, 0, 0.5]], "relaxed_in": "r²SCAN", "before_relaxation": {"source": "a calculated one from the Alexandria database", "space_group": "Cmmm", "cell": {"a": 4.196, "b": 12.952, "c": 7.832}, "sites": [["Ag", "2a", 0, 0, 0], ["Ag", "4i", 0, 0.3329, 0], ["Ag", "4j", 0, 0.3289, 0.5], ["Au", "4l", 0, 0.5, 0.2689], ["Au", "8n", 0, 0.1612, 0.2539], ["Al", "2d", 0, 0, 0.5]]}}, "values": {"formation_energy_eV_per_atom": -0.116, "energy_above_hull_meV_per_atom": 23, "cohesive_energy_eV_per_atom": 3.32, "band_gap_eV": 0.0, "states_at_fermi_level_per_eV_per_atom": 0.28, "unenhanced_sommerfeld_coefficient_mJ_per_K2_per_mol_of_atoms": 0.65, "density_g_per_cm3": 14.11, "volume_Å3_per_atom": 17.14, "magnetic_order": "none", "formation_energy_with_spin_orbit_eV_per_atom": -0.117, "band_gap_with_spin_orbit_eV": 0.0, "states_at_fermi_level_with_spin_orbit_per_eV_per_atom": 0.29, "dimensions_of_bonding": 3, "is_polar": false, "nearest_neighbours_Å": {"Au–Al": 2.8, "Ag–Au": 2.82}, "neighbours": {"Ag1": "8 Au (4 at 2.88 and 4 at 2.96 Å) and 4 Ag at 2.92 Å [cuboctahedron]", "Ag2": "8 Au (4 at 2.90, 2 at 2.94 and 2 at 2.97 Å) and 4 Ag at 2.92 Å [cuboctahedron]", "Ag3": "8 Au (2 at 2.82, 4 at 2.86 and 2 at 2.88 Å), 2 Ag at 2.89 Å and 2 Al at 2.93 Å [cuboctahedron]", "Au1": "2 Al at 2.80 Å, 6 Ag (2 at 2.82, 2 at 2.96 and 2 at 2.97 Å) and 4 Au at 2.89 Å [cuboctahedron]", "Au2": "1 Al at 2.83 Å, 7 Ag at 2.86 to 2.94 Å and 4 Au (2 at 2.89 and 2 at 2.98 Å) [cuboctahedron]", "Al": "8 Au (4 at 2.80 and 4 at 2.83 Å) and 4 Ag at 2.93 Å [cuboctahedron]"}, "lowest_mixture_of_other_formulas": [{"formula": "Ag4Au3", "space_group": "Immm", "share_of_atoms": 0.438, "formation_energy_eV_per_atom": -0.074, "structure_is_from": "Alexandria"}, {"formula": "AgAu", "space_group": "P4/mmm", "share_of_atoms": 0.333, "formation_energy_eV_per_atom": -0.079, "structure_is_by_analogy": true}, {"formula": "Au7Al4", "space_group": "P2_1/m", "share_of_atoms": 0.229, "formation_energy_eV_per_atom": -0.349, "structure_is_from": "our own calculations"}], "energy_above_that_mixture_meV_per_atom": 23}, "notes_on_the_results": {"notes": ["The relaxed crystal is itself among the listed phases, one from Alexandria.", "No lower state came from starting with parallel spins."]}, "run_times": {"relaxation_and_ground_state": ["The learned potential PET-MAD, first guess at the structure, which DFT may not use (12 atoms): 11 s on 4 vCPUs (AMD EPYC).", "r²SCAN single point, 5 runs (12 atoms): from 10 s (144 k-points, light settings) to 33 s (432 k-points) on 4 vCPUs (AMD EPYC), summing to 1.8 min.", "r²SCAN relaxation, 2 runs (12 atoms): 20 s (225 k-points, 7 steps) and 21 s (432 k-points, 5 steps) on 16 vCPUs (AMD EPYC).", "r²SCAN single point with band energies (12 atoms, 240 k-points, bands at 208 k-points): 17 s on 16 vCPUs (AMD EPYC).", "r²SCAN single point with density of states (12 atoms, 96 k-points, 768-point k-mesh for the density of states): 12 s on 16 vCPUs (AMD EPYC).", "r²SCAN+SOC single point with density of states (12 atoms, 96 k-points, 768-point k-mesh for the density of states): 39 s on 16 vCPUs (AMD EPYC).", "Together these used 37 vCPU-minutes."]}}